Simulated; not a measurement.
{"series": "Ions by the loss of Cl from TiClₙ(NMe2), in the gas", "what_changes": "the number of Cl ligands, n", "about": "These values are gathered from the members' own records, and the series may have further members that aren't given here. A pair of members is compared in the methods that have both. The methods disagree on it if two put it in opposite orders, each by more than any stated margin, and it's otherwise too close to tell if one is within that margin. Signs are counted likewise. A percentage is null where the mean size is within the margin. Agreement between methods doesn't show that they're right.", "quantities": [{"quantity": "the threshold at 0 K of dissociative attachment, with the electron on what is lost, in eV", "methods_and_checks": ["A threshold is the least energy that an electron has to bring for the parts at rest, with no barrier or resonance calculated, and a negative one means that the step gives out energy. Single points in PySCF, in a triple-zeta basis with diffuse functions (quadruple zeta for CCSD(T)), on ωB97X-D3(BJ) structures, with a shared spin–orbit shift and, unless the value is vertical, zero-point energy. A member may never have been made. Each ion has the lowest form that any start reached. Other isomers weren't searched for, and may lie lower. Thresholds of attachment aren't checked against measurements."], "members": [{"member": "e⁻ + TiCl(NMe2) → Ti(NMe2) + Cl⁻", "note": "The doublet of Ti(NMe2) lies too close to its quartet to be sure of its spin.", "ωB97M-V": 1.56, "PBE0-D3(BJ)": 1.55, "r²SCAN-D4": 1.61, "B2GP-PLYP-D3(BJ)": 1.66, "CCSD(T)": 1.72}, {"member": "e⁻ + TiCl2(NMe2) → TiCl(NMe2) + Cl⁻", "ωB97M-V": 1.28, "PBE0-D3(BJ)": 1.33, "r²SCAN-D4": 1.41, "B2GP-PLYP-D3(BJ)": 1.45, "CCSD(T)": 1.51}, {"member": "e⁻ + TiCl3(NMe2) → TiCl2(NMe2) + Cl⁻", "note": "ωB97M-V is 0.41 eV from CCSD(T) for this value, so the main value is unsure.", "ωB97M-V": 0.35, "PBE0-D3(BJ)": 0.55, "r²SCAN-D4": 0.81, "B2GP-PLYP-D3(BJ)": 0.81, "CCSD(T)": 0.75}], "agreement": {"margin": 0.05, "all methods": {"on_each_member's_sign": {"agree": 3, "disagree": 0}, "on_each_pair's_order": {"agree": 3, "disagree": 0}}, "PBE0-D3(BJ) against ωB97M-V": {"on_each_member's_sign": {"agree": 3, "disagree": 0}, "on_each_pair's_order": {"agree": 3, "disagree": 0}, "mean_difference": 0.08, "mean_absolute_difference_as_percent_of_the_mean_size": 8.2, "mean_absolute_difference_in_changes_between_members_as_percent_of_their_mean_size": 17.4}, "r²SCAN-D4 against ωB97M-V": {"on_each_member's_sign": {"agree": 3, "disagree": 0}, "on_each_pair's_order": {"agree": 3, "disagree": 0}, "mean_difference": 0.213, "mean_absolute_difference_as_percent_of_the_mean_size": 20.1, "mean_absolute_difference_in_changes_between_members_as_percent_of_their_mean_size": 33.9}, "B2GP-PLYP-D3(BJ) against ωB97M-V": {"on_each_member's_sign": {"agree": 3, "disagree": 0}, "on_each_pair's_order": {"agree": 3, "disagree": 0}, "mean_difference": 0.243, "mean_absolute_difference_as_percent_of_the_mean_size": 22.9, "mean_absolute_difference_in_changes_between_members_as_percent_of_their_mean_size": 29.8}, "CCSD(T) against ωB97M-V": {"on_each_member's_sign": {"agree": 3, "disagree": 0}, "on_each_pair's_order": {"agree": 3, "disagree": 0}, "mean_difference": 0.263, "mean_absolute_difference_as_percent_of_the_mean_size": 24.8, "mean_absolute_difference_in_changes_between_members_as_percent_of_their_mean_size": 19.8}}}, {"quantity": "the threshold at 0 K of dissociative ionisation, in eV", "methods_and_checks": ["A threshold is the least energy that an electron has to bring for the parts at rest, with no barrier or resonance calculated, and a negative one means that the step gives out energy. Single points in PySCF, in a triple-zeta basis with diffuse functions (quadruple zeta for CCSD(T)), on ωB97X-D3(BJ) structures, with a shared spin–orbit shift and, unless the value is vertical, zero-point energy. A member may never have been made. Each ion has the lowest form that any start reached. Other isomers weren't searched for, and may lie lower. The check that follows covers only the members that are marked as within it. On 16 measured thresholds of dissociative ionisation (of halomethanes, three hydrides and three carbonyls), ωB97M-V is off by a mean of 0.25 eV (2.1%), which passes the limit of 3% that was set beforehand, as do its trends."], "members": [{"member": "e⁻ + TiCl(NMe2) → Ti(NMe2)⁺ + Cl + 2 e⁻", "note": "In B2GP-PLYP-D3(BJ), Ti(NMe2)⁺ slid away from the electronic state that it started in.", "ωB97M-V": 10.95, "PBE0-D3(BJ)": 10.97, "r²SCAN-D4": 11.04, "B2GP-PLYP-D3(BJ)": 11.06, "CCSD(T)": 11.15}, {"member": "e⁻ + TiCl2(NMe2) → TiCl(NMe2)⁺ + Cl + 2 e⁻", "ωB97M-V": 11.56, "PBE0-D3(BJ)": 11.53, "r²SCAN-D4": 11.65, "B2GP-PLYP-D3(BJ)": 11.56, "CCSD(T)": 11.69}, {"member": "e⁻ + TiCl3(NMe2) → TiCl2(NMe2)⁺ + Cl + 2 e⁻", "ωB97M-V": 11.71, "PBE0-D3(BJ)": 11.68, "r²SCAN-D4": 11.75, "B2GP-PLYP-D3(BJ)": 11.66, "CCSD(T)": 11.75}], "agreement": {"margin": 0.05, "all methods": {"on_each_member's_sign": {"agree": 3, "disagree": 0}, "on_each_pair's_order": {"agree": 3, "disagree": 0}}, "PBE0-D3(BJ) against ωB97M-V": {"on_each_member's_sign": {"agree": 3, "disagree": 0}, "on_each_pair's_order": {"agree": 3, "disagree": 0}, "mean_difference": -0.0133, "mean_absolute_difference_as_percent_of_the_mean_size": 0.2, "mean_absolute_difference_in_changes_between_members_as_percent_of_their_mean_size": 6.6}, "r²SCAN-D4 against ωB97M-V": {"on_each_member's_sign": {"agree": 3, "disagree": 0}, "on_each_pair's_order": {"agree": 3, "disagree": 0}, "mean_difference": 0.0733, "mean_absolute_difference_as_percent_of_the_mean_size": 0.6, "mean_absolute_difference_in_changes_between_members_as_percent_of_their_mean_size": 6.6}, "B2GP-PLYP-D3(BJ) against ωB97M-V": {"on_each_member's_sign": {"agree": 3, "disagree": 0}, "on_each_pair's_order": {"agree": 3, "disagree": 0}, "mean_difference": 0.02, "mean_absolute_difference_as_percent_of_the_mean_size": 0.5, "mean_absolute_difference_in_changes_between_members_as_percent_of_their_mean_size": 21.1}, "CCSD(T) against ωB97M-V": {"on_each_member's_sign": {"agree": 3, "disagree": 0}, "on_each_pair's_order": {"agree": 3, "disagree": 0}, "mean_difference": 0.123, "mean_absolute_difference_as_percent_of_the_mean_size": 1.1, "mean_absolute_difference_in_changes_between_members_as_percent_of_their_mean_size": 21.1}}}, {"quantity": "the threshold at 0 K of dissociative attachment, with the electron on what remains, in eV", "methods_and_checks": ["A threshold is the least energy that an electron has to bring for the parts at rest, with no barrier or resonance calculated, and a negative one means that the step gives out energy. Single points in PySCF, in a triple-zeta basis with diffuse functions (quadruple zeta for CCSD(T)), on ωB97X-D3(BJ) structures, with a shared spin–orbit shift and, unless the value is vertical, zero-point energy. A member may never have been made. Each ion has the lowest form that any start reached. Other isomers weren't searched for, and may lie lower. Thresholds of attachment aren't checked against measurements."], "members": [{"member": "e⁻ + TiCl(NMe2) → Ti(NMe2)⁻ + Cl", "ωB97M-V": 4.37, "PBE0-D3(BJ)": 4.51, "r²SCAN-D4": 4.7, "B2GP-PLYP-D3(BJ)": 4.48, "CCSD(T)": 4.37}, {"member": "e⁻ + TiCl2(NMe2) → TiCl(NMe2)⁻ + Cl", "note": "The methods disagree on the spin of TiCl(NMe2)⁻: the quartet is lower in r²SCAN-D4, by up to 0.03 eV. The relaxed TiCl(NMe2)⁻ is taken as the doublet in every method. In the reference determinant of CCSD(T), TiCl(NMe2)⁻ is a mixture of spins (⟨S²⟩ is 1.13, against 0.75 for a pure doublet), which makes CCSD(T) and B2GP-PLYP-D3(BJ) less sure.", "ωB97M-V": 4.08, "PBE0-D3(BJ)": 4.28, "r²SCAN-D4": 4.45, "B2GP-PLYP-D3(BJ)": 4.42, "CCSD(T)": 4.23}, {"member": "e⁻ + TiCl3(NMe2) → TiCl2(NMe2)⁻ + Cl", "note": "ωB97M-V is 0.55 eV from CCSD(T) for this value, so the main value is unsure. CCSD(T) is unsure, since its triples move it by 0.89 eV for this value.", "ωB97M-V": 2.68, "PBE0-D3(BJ)": 2.92, "r²SCAN-D4": 3.39, "B2GP-PLYP-D3(BJ)": 3.26, "CCSD(T)": 3.23}], "agreement": {"margin": 0.05, "all methods": {"on_each_member's_sign": {"agree": 3, "disagree": 0}, "on_each_pair's_order": {"agree": 3, "disagree": 0}}, "PBE0-D3(BJ) against ωB97M-V": {"on_each_member's_sign": {"agree": 3, "disagree": 0}, "on_each_pair's_order": {"agree": 3, "disagree": 0}, "mean_difference": 0.193, "mean_absolute_difference_as_percent_of_the_mean_size": 5.2, "mean_absolute_difference_in_changes_between_members_as_percent_of_their_mean_size": 5.9}, "r²SCAN-D4 against ωB97M-V": {"on_each_member's_sign": {"agree": 3, "disagree": 0}, "on_each_pair's_order": {"agree": 3, "disagree": 0}, "mean_difference": 0.47, "mean_absolute_difference_as_percent_of_the_mean_size": 12.7, "mean_absolute_difference_in_changes_between_members_as_percent_of_their_mean_size": 22.5}, "B2GP-PLYP-D3(BJ) against ωB97M-V": {"on_each_member's_sign": {"agree": 3, "disagree": 0}, "on_each_pair's_order": {"agree": 3, "disagree": 0}, "mean_difference": 0.343, "mean_absolute_difference_as_percent_of_the_mean_size": 9.3, "mean_absolute_difference_in_changes_between_members_as_percent_of_their_mean_size": 27.8}, "CCSD(T) against ωB97M-V": {"on_each_member's_sign": {"agree": 3, "disagree": 0}, "on_each_pair's_order": {"agree": 3, "disagree": 0}, "mean_difference": 0.233, "mean_absolute_difference_as_percent_of_the_mean_size": 6.3, "mean_absolute_difference_in_changes_between_members_as_percent_of_their_mean_size": 32.5}}}]}